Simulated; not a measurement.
{"formula": "CaClF", "space_group": "P4/nmm", "property": "infrared spectrum", "method": {"name": "r²SCAN, from the harmonic vibrations at Γ and the Born charges", "program": "dft", "known_error": "In our tests of r²SCAN on 200 measured infrared and Raman lines of 41 crystals, half of the frequencies were within 1.6% and nine in ten within 7%, soft ones worst, but no intensity was compared with a measurement."}, "notes": ["By symmetry, the optical modes are 2A1g + B1g + 3Eg, seen in Raman spectra alone; and 2A2u + 2Eu, seen in infrared spectra alone.", "Only a few kinds of bond are examined in naming a mode's motion, so it may also stretch others.", "The lines are at their harmonic, transverse frequencies. Stability away from Γ wasn't calculated. Intensities are areas, averaged over directions and for a mole of the formula as it's written. A relative one has the largest as 100, and is null where symmetry forbids the line. Brackets give the direction of the field that is absorbed. Only the main shares of the kinetic energy are given.", "The remaining notes are on the crystal's structure and ground state.", "The gap of a halide in r²SCAN is typically 25 to 35% too narrow, by our tests."], "structure": {"origin_choice": 2, "cell": {"a": 3.867, "c": 6.871}, "sites": [["Ca", "2c", 0.25, 0.25, 0.1932], ["Cl", "2c", 0.25, 0.25, 0.6465], ["F", "2a", 0.75, 0.25, 0]], "relaxed_in": "r²SCAN", "starting_structure": "a measured one from the Crystallography Open Database"}, "values": {"infrared_active_lines": 4, "strongest_line_cm-1": 252, "its_intensity_km_per_mol": 403, "total_intensity_km_per_mol": 851, "highest_polar_longitudinal_frequency_cm-1": 440, "lines": [{"frequency_cm-1": 145, "symmetry": "Eu (⊥ c)", "relative_intensity": 38, "raman_active": false, "kinetic_energy": "Cl 62%, Ca 27%"}, {"frequency_cm-1": 150, "symmetry": "Eg", "relative_intensity": null, "raman_active": true, "kinetic_energy": "Ca 62%, Cl 37%"}, {"frequency_cm-1": 156, "symmetry": "A2u (∥ c)", "relative_intensity": 37, "raman_active": false, "kinetic_energy": "Cl 53%, Ca 47%"}, {"frequency_cm-1": 187, "symmetry": "Eg", "relative_intensity": null, "raman_active": true, "kinetic_energy": "Cl 62%, Ca 35%"}, {"frequency_cm-1": 188, "symmetry": "A1g", "relative_intensity": null, "raman_active": true, "kinetic_energy": "Cl 81%, Ca 19%"}, {"frequency_cm-1": 252, "symmetry": "Eu (⊥ c)", "relative_intensity": 100, "raman_active": false, "kinetic_energy": "F 69%, Ca 30%", "motion": "stretches Ca–F"}, {"frequency_cm-1": 257, "symmetry": "B1g", "relative_intensity": null, "raman_active": true, "kinetic_energy": "F 100%", "motion": "stretches Ca–F"}, {"frequency_cm-1": 268, "symmetry": "A1g", "relative_intensity": null, "raman_active": true, "kinetic_energy": "Ca 81%, Cl 19%"}, {"frequency_cm-1": 339, "symmetry": "Eg", "relative_intensity": null, "raman_active": true, "kinetic_energy": "F 96%", "motion": "stretches Ca–F"}, {"frequency_cm-1": 349, "symmetry": "A2u (∥ c)", "relative_intensity": 36, "raman_active": false, "kinetic_energy": "F 80%", "motion": "stretches Ca–F"}]}, "ground_state": {"method": "r²SCAN", "program": "dft", "energy_above_hull_meV_per_atom": 0, "magnetic_order": "none"}, "notes_on_the_results": {"notes": ["The Born charges, as means over directions and each element's atoms, are 2.51 for Ca, −1.17 for Cl and −1.34 for F."]}, "run_times": {"this_property": ["r²SCAN DFPT Γ-point phonons, permittivity and Born charges with their ground state (6 atoms, 100 k-points, further k-points of its own for the field's response): 21 s on 4 vCPUs (Intel Xeon 6975P-C)."]}}